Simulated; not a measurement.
{"material": "Tm on α-Ga₂O₃(11-20)", "family": "contacts to zinc oxide and gallium oxide", "design": {"semiconductor": "alpha-Ga2O3", "face": "(11-20)", "contact": "Tm"}, "method": "Our DFT code. The contact is strained by up to 7% to fit the semiconductor's face, in up to eight orientations. For each, the learned potential PET-MAD searches where the two crystals end and how their outer atoms lie. Cells are ranked by its interface energy plus its energy for straining 1 nm of the contact. The lowest four, of those within 0.4 J/m² of the lowest, are relaxed in r²SCAN with PAW at 480 eV. Each alternates semiconductor and contact, with no vacuum and two interfaces, which are searched separately. Unless the face is polar, its barrier is the mean of the two. The electrostatic potential in the semiconductor's middle places the bulk's HSE06 band edges against r²SCAN's Fermi level, and the result is the mean over the cells. A cell's k-mesh is shifted to leave out the zone's centre and its other high-symmetry points, so that r²SCAN's narrow gap holds the Fermi level back less. VASP supplied the edges' small steps from the k-mesh to the true extrema, and the valence edge's rise by spin–orbit coupling.", "check_against_measurements": {"summary": "This method failed its comparison with measurements on such contacts. Against published electron barriers of 28 contacts on ZnO and β-Ga₂O₃, it was 0.57 eV off (root mean square), and 0.28 eV too low on average. The difference between two contacts was 0.75 eV off, which is worse than the 0.25 eV of predicting none, as it makes barriers vary with the metal far more than measured ones do. Compounds and interface energies are unchecked. That comparison came before the search was made to favour stoichiometric faces, and a rerun of most of its cases was still worse than predicting none. The calculated gaps of ZnO and β-Ga₂O₃ are only 2.50 and 4.19 eV, against a measured 3.35 (as quoted in Allen's thesis, University of Canterbury, 2008) and 4.88 (as quoted by Mock et al., Physical Review B 96, 245205, 2017), so hole barriers are probably too low. So these values are this method's, and aren't known to be a real contact's.", "properties": {}}, "known_limit": "Where our DFT code holds a lanthanide's 4f shell in the core, it uses pslibrary's PAW files with an added f projector. That projector was set by agreement with VASP, so a repeat in VASP isn't wholly independent.", "no_result": "1 of its 1 cells gave no result, as their electrons didn't reach self-consistency, their distances or energies were impossible, or their runs were lost.", "run_times": ["structure search with the learned potential PET-MAD (107 atoms): 730 s on 16 vCPUs (AMD EPYC).", "r²SCAN relaxation in our DFT code (107 atoms): 528 s on 16 vCPUs (Intel Xeon).", "r²SCAN single point in our DFT code (107 atoms): 649 s on 16 vCPUs (Intel Xeon)."]}